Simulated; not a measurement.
{"material": "amorphous Si₆₈Al₂₂Sc₁₀ oxide", "family": "silicate, aluminate and oxynitride glasses", "design": {"Al": 22, "Mg": 0, "Sr": 0, "La": 0, "Y": 0, "Sc": 10, "Ta": 0, "Ti": 0, "nitrogen": 0}, "nominal_atomic_percent": {"Si": 23.94, "Al": 7.75, "Sc": 3.52, "O": 64.79}, "method": "A learned potential (a NEP fitted to r²SCAN) cooled 16 melts of about 400 atoms from 3900 K at 7 K/ps in LAMMPS. Anions were kept from pairing in the melts, and any percentage of N in the name is of the anions. The densities and neighbours are the potential's, at 300 K, over the 16 that stayed amorphous. The mean coordination counts the anions around a cation, which lie within 2.4 Å of Al, 2.75 Å of Sc and 2.1 Å of Si. The neighbours are counted in the same way. The rest are means over small cells, which the potential quenched faster. r²SCAN in the DFT code relaxed the atoms without spin, in a cell whose volume the potential had set, and HSE06 was run on the result. A gap lies between a cell's highest filled and lowest empty levels at Γ, so tail and defect states count. The formation energy is from the elements' crystals and O₂ and N₂ molecules, with no correction. The quench is many orders of magnitude faster than any real melt's, and the glass has no hydrogen or pores, so a deposited film may be denser or lighter. This composition may crystallise or unmix when it is really melted.", "check_against_measurements": {"summary": "This method's density was compared with 56 measurements on bulk silicate, aluminate and oxynitride glasses, of which 23 were new after the potential's last refit. It was 4% low on average and 11% low at worst, in the only glass with Ta, and a change between two glasses was off by 3.7% (root mean square). Only one glass had Ti, and every one with nitrogen also had Mg, Sr, Sc, Y or La. The number density is the same quantity over the known mean mass, so it has the same errors. No deposited film was compared, and nor was any gap, formation energy or coordination number.", "properties": {"density": {"bar": "met", "least_change_taken_as_resolved": "8%"}, "number density": {"bar": "met", "least_change_taken_as_resolved": "8%"}}}, "density_g_per_cm3": {"mean": 2.406, "standard_error": 0.008}, "atoms_per_nm3": {"mean": 69.782, "standard_error": 0.254}, "mean_coordination": {"mean": 4.199, "standard_error": 0.009}, "formation_energy_ev_per_atom": {"mean": -3.002, "standard_error": 0.009}, "r2scan_gap_ev": {"mean": 4.238, "standard_error": 0.281}, "hse06_gap_ev": {"mean": 5.595, "standard_error": 0.24}, "each_glass_density_g_per_cm3": [2.381, 2.39, 2.421, 2.413, 2.395, 2.427, 2.371, 2.407, 2.412, 2.371, 2.464, 2.423, 2.479, 2.38, 2.405, 2.359], "neighbours": {"Al": {"O": {"number": 4.19, "distance_angstrom": 1.795}}, "Sc": {"O": {"number": 5.566, "distance_angstrom": 2.174}}, "Si": {"O": {"number": 4.001, "distance_angstrom": 1.627}}}, "small_cells": {"asked": 6, "relaxed": 6, "with_hse06": 6, "whose_relaxation_ended_early": 0, "with_crystalline_order": 0}, "run_times": ["a learned potential's quench at 7 K/ps in LAMMPS, 4 melts to a run, 4 runs (398 to 403 atoms): 3,181 to 3,207 s each on 4 vCPUs (AMD EPYC).", "a learned potential's quench of 6 small cells in LAMMPS (82 atoms): 179 s on 4 vCPUs (AMD EPYC).", "r²SCAN relaxation, 6 runs (77 to 82 atoms): 23 to 126 s each on 16 vCPUs (AMD EPYC, Intel Xeon).", "r²SCAN single point, 6 runs (77 to 82 atoms): 11 to 28 s each on 16 vCPUs (Intel Xeon).", "HSE06 single point, 6 runs (77 to 82 atoms): 21 to 34 s each on 16 vCPUs (Intel Xeon)."]}